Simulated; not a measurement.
{"fragment": "CH2NC(CH3)NC", "formula": "C4H5N2", "face": "CoSi(100)", "about": "Part of a network of reactions for the thermal atomic layer deposition of CoSi on itself. The slab was cut from the crystal at rev-vdW-DF2's lattice (a = 4.419 Å), and is 7.5 Å thick, with its lowest 50% of atoms held and Co and Si outermost. In rev-vdW-DF2 it had the lowest surface energy, by only 1 to 3%, of 29 endings of 6 low-index faces that aren't polar, each in its smallest cell, at chemical potentials midway between those of the film's equilibria with its two neighbouring solids. In rev-vdW-DF2's tests of this slab with Cl, CO and an adatom, a finer k-mesh than the energies' moved an energy of adsorption by up to 0.008 eV (0.5%), a wider cell (where the site was the same) by 0.005 eV (0.3%), and more held layers by 0.01 eV (0.7%), where the percentages are of those energies' mean size. The clean slab has no moment in rev-vdW-DF2, but r²SCAN+rVV10 has a magnetic state that is 20 meV an atom lower, which isn't used.", "method": "Plane-wave PAW DFT. rev-vdW-DF2 made the structures and vibrations, from starts that learned potentials proposed, and r²SCAN+rVV10, optB88-vdW and RPBE are single points on those structures. optB88-vdW is close kin to rev-vdW-DF2, so their agreement shows little, and RPBE has no dispersion, so it binds large fragments too weakly. A star marks what is adsorbed. Each fragment is alone in its cell on a clean face, where a film that grows is crowded and rough. Energies are electronic, with no zero-point energy unless they say so. The slab is Co48Si48, with its lowest 48 atoms held, in a cell of 1.17 nm² by 25 Å, with a dipole correction. Its k-mesh is 2×2 shifted for structures and 3×3 for energies, which are extrapolated from a Gaussian smearing of 0.2 eV. Each energy had a search for lower electronic states. rev-vdW-DF2's also tested for a magnet, and the other methods have spin only where it found one. Free molecules and solids were relaxed in rev-vdW-DF2 too, in cells and meshes of their own, and each method has one cutoff for them and the slab. Atoms count as bonded within 1.22 times the sum of their covalent radii plus 0.1 Å, and hollows of different stacking aren't told apart. Wavenumbers are with the slab held still, so by the reduced mass the stretch of a bond to one of its atoms is too low, by up to about half where that atom is much the lighter.", "search": "The learned potential PET-MAD relaxed 112 starts, which were made by docking it at random sites. It then tried 96 changes to the lowest. Another learned potential relaxed 144 more starts. DFT relaxed 5 of the proposed structures.", "known_errors": ["Against 9 binding energies of H, O and small molecules on Ru, Rh and Ir, derived from measurements, the mean absolute error was 0.33 eV (29% of the mean size) in rev-vdW-DF2, 0.49 (43%) in r²SCAN+rVV10, 0.33 (29%) in optB88-vdW and 0.29 (25%) in RPBE. In rev-vdW-DF2, all of them were too strong. RPBE's error is mostly that of NH₃ and two alkanes, which it binds too weakly or not at all. In rev-vdW-DF2, 7 differences between them of over 0.2 eV (0.61 on average) were 25% off, and 100% had the right sign. So rev-vdW-DF2 missed our pass mark (0.2 eV and 25%, with differences under 50% off and 85% right in sign). Trends between faces are barely tested. No measured case had a halogen, a precursor or a large ligand, or was on Mo or a compound.", "A random 75 early fragments were searched again, about three times as hard and from another seed. In rev-vdW-DF2 that found a state over 0.1 eV lower (3% of a mean formation energy) in 6 of them, by at most 0.8 eV. The larger ones among them had had about 50 to 65 starts on PET-MAD, where later ones have 112."], "formation_energy_eV": {"reaction": "4 CH4(g) + 2 NH3(g) → CH2NC(CH3)NC* + 8.5 H2(g)", "rev-vdW-DF2": 4.99, "r²SCAN+rVV10": 5.65, "optB88-vdW": 4.9, "RPBE": 6.67, "range": "1.77 eV, 32% of their mean size (0.75 eV without RPBE)", "signs": "agree"}, "in_rev-vdW-DF2": {"bonded": "C to 1 Co (×2); N to 1 Si", "bonds_to_the_slab_Å": {"C1–Co(s)": [1.7], "N8–Si(s)": [1.86], "C9–Co(s)": [2.0]}, "own_bonds_Å": {"C1–N2": 1.25, "N2–C3": 1.37, "C3–C4": 1.49, "C3–N8": 1.32, "N8–C9": 1.47}, "bader_charge_e": -0.88, "bader_charges_e": {"C1": 0.51, "N2": -1.3, "C3": 1.02, "C4": 0.03, "N8": -1.39, "C9": 0.09}, "work_function_eV": {"clean": 4.79, "with_it": 4.06}, "d_band_centre_of_the_bonded_atoms_when_clean_eV": -1.05, "largest_move_of_a_slab_atom_Å": 0.18, "poses_and_their_eV_above_it_on_the_structures_mesh": [["C to 1 Co (×2); N to 1 Si", 0.0], ["C to 1 Co (×2); N to 1 Si", 0.03], ["C to 1 Co; N to 1 Co; C to 1 Si", 0.12], ["C to 1 Co (×2); N to 1 Co", 0.23]], "structure_Å": "C1 0.00 0.00 1.72; N2 -0.49 0.21 2.85; C3 -1.62 0.97 2.99; C4 -1.97 1.46 4.35; H5 -3.06 1.56 4.48; H6 -1.52 2.45 4.52; H7 -1.56 0.77 5.10; N8 -2.31 1.28 1.92; C9 -3.31 2.36 1.87; H10 -3.05 3.16 2.58; H11 -4.32 1.98 2.09; Co(s) 0.31 -0.07 0.06; Si(s) -1.88 1.01 0.13; Co(s) -3.00 3.19 0.08"}, "run_times": ["a search for a fragment's poses with the learned potential PET-MAD (107 atoms): 1,098 s on 16 vCPUs (Intel Xeon).", "relaxations with a learned potential, and not DFT (107 atoms): 28 s on one shared H100.", "rev-vdW-DF2 relaxation of a slab, 6 runs (96 to 107 atoms): 26 to 256 s each on 16 vCPUs (AMD EPYC, Intel Xeon).", "rev-vdW-DF2 single point on a slab, with a search for lower electronic states, 3 runs (96 to 107 atoms): 18 to 836 s each on 16 vCPUs (AMD EPYC, Intel Xeon).", "r²SCAN+rVV10 single point on a slab, with a search for lower electronic states, 2 runs (96 to 107 atoms): 173 to 188 s each on 16 vCPUs (AMD EPYC).", "optB88-vdW single point on a slab, with a search for lower electronic states, 2 runs (96 to 107 atoms): 42 to 246 s each on 16 vCPUs (AMD EPYC, Intel Xeon).", "RPBE single point on a slab, with a search for lower electronic states, 2 runs (96 to 107 atoms): 36 to 72 s each on 16 vCPUs (AMD EPYC, Intel Xeon).", "rev-vdW-DF2 force constants of an adsorbate by finite differences in the DFT code, 2 runs (107 atoms): 930 to 954 s each on 16 vCPUs (Intel Xeon)."]}